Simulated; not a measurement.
{"formula": "CaMg2AsP", "space_group": "P3m1", "property": "refractive index and optical absorption", "method": {"name": "r²SCAN by independent particles, moved to HSE06's gap, without excitons, local fields, phonons or spin–orbit coupling", "program": "dft", "known_error": "In our tests on 54 crystals with direct gaps over 1.2 eV, it missed the refractive index measured below the gap by 3% on average, while Abbe numbers were about a quarter too high, and absorption near the edge was often only half the measured."}, "notes": ["The onsets share the error of HSE06's gap. In our tests on 150 semiconductors to which it gave 1 to 4 eV, HSE06 missed the measured gap by 0.3 eV on average, and was up to about 1 eV too narrow in ionic ones.", "The remaining notes are on the crystal's structure and ground state.", "The gap in r²SCAN is typically 20 to 30% too narrow, by our tests."], "caution": "Some of these results are doubtful; see the notes after them.", "values": {"refractive_index_at_long_wavelengths": 2.74, "electronic_permittivity": 7.53, "refractive_index_at_589_nm": 3.06, "refractive_index_at_589_nm_by_polarisation": {"across c": 3.03, "along c": 3.13}, "birefringence_at_long_wavelengths": 0.06, "birefringence_at_589_nm": 0.096, "abbe_number": null, "onset_of_direct_absorption_at_1_per_μm_eV": 2.85, "onset_above_band_gap_eV": 0.84, "onset_of_direct_absorption_at_10_per_μm_eV": 3.04, "direct_absorption_at_589_nm_per_μm": 0, "efficiency_of_an_ideal_solar_cell_0.5_μm_thick_by_direct_absorption_percent": 4.3}, "structure": {"cell": {"a": 4.288, "c": 7.034}, "sites": [["Ca", "1a", 0, 0, 0], ["Mg", "1b", "1/3", "2/3", 0.3573], ["Mg", "1c", "2/3", "1/3", 0.626], ["As", "1b", "1/3", "2/3", 0.7464], ["P", "1c", "2/3", "1/3", 0.2509]], "relaxed_in": "r²SCAN", "starting_structure": "a calculated one from the Open Quantum Materials Database"}, "ground_state": {"method": "r²SCAN", "program": "dft", "energy_above_hull_meV_per_atom": 4, "magnetic_order": "none"}, "notes_on_the_results": {"notes": ["Every transition is moved up by 0.10 eV, which makes the least direct gap 2.80 eV, as in HSE06. The band gap in HSE06 is 2.01 eV, and without phonons nothing is absorbed between the two.", "The transition across r²SCAN's least direct gap, at Γ, is allowed: its Kane energy 2|p|²/m is 5.21 eV, as a mean over polarisations (0.00 across c and 16 along c). Another strong transition lies only 0.10 eV higher, and isn't counted.", "The polarisations' onsets lie close together: their spread, from where one reaches 1 per μm to where all do, is 0.02 eV.", "Up to 10 eV, the mean ε₂, smoothed by 0.1 eV, has peaks of 15 at 4.5 eV and 13 at 5.5 eV.", "The mean index rises by 0.3270 from 656 to 486 nm, for an Abbe number of 6.3, which doesn't count, since with phonons the crystal would absorb some of that light across its indirect gap.", "Sunlight (AM1.5G) offers 14.4 mA/cm² above the band gap of 2.01 eV, of which a film 500 nm thick on a mirror, with no reflection at its front, absorbs 2.8 by direct transitions. With only the radiative loss of a perfect absorber with that gap, a film's efficiency would be 4.3%. With so indirect a gap a real film also absorbs with a phonon's help, as silicon does, and could be far more efficient."]}, "run_times": {"this_property": ["HSE06 single point with band energies (5 atoms, 108 k-points, bands at 2 k-points): 16 s on 16 vCPUs (AMD EPYC).", "r²SCAN single point with independent-particle optics, 2 runs (5 atoms, 196 k-points): 11 s (1 k-point for the optics, 16 empty bands) and 2.7 min (27 empty bands, k·p interpolation between the k-points) on 4 vCPUs (AMD EPYC).", "Together these used 16 vCPU-minutes."]}}